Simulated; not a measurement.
{"material": "amorphous Ge₂Sb₂Se₅", "nominal_atomic_percent": {"Ge": 22.22, "Sb": 22.22, "Se": 55.56}, "how_its_cells_were_made": "A learned potential (a NEP) cooled 6 melts of about 99 atoms (starting temperature 1200 K) at 0.7 K/ps, under 0.3 GPa, and another, PET-MAD, annealed them. VASP, in r²SCAN+rVV10 without spin, then relaxed each glass's atoms and volume at 0 K. The melts were cooled under a load, which was chosen to bring six trial glasses near their measured densities. So fast a quench leaves more disorder than a real glass has, and the composition may really crystallise or unmix.", "cell": "Number 1 of 6. One cell's values scatter about the glass's.", "atoms_in_the_cell": {"Ge": 22, "Sb": 22, "Se": 55}, "structure": {"method": "A learned potential's quench, last relaxed in r²SCAN+rVV10 by our DFT code.", "cubic_cell_side_angstrom": 14.203, "positions_angstrom": {"Ge": [[3.34, 0.2, 3.98], [0.47, 4.21, 0.75], [13.57, 13.53, 9.54], [4.19, 7.14, 4.8], [9.28, 3.21, 6.5], [10.0, 4.55, 4.44], [6.74, 13.72, 9.86], [0.43, 7.81, 11.22], [10.36, 12.63, 2.56], [9.63, 10.4, 3.71], [0.34, 4.9, 6.45], [3.63, 3.2, 1.89], [2.36, 13.77, 6.94], [2.3, 2.96, 8.52], [10.79, 5.36, 8.99], [13.07, 12.7, 6.47], [3.81, 5.63, 1.5], [5.06, 4.71, 10.31], [0.14, 9.74, 4.38], [4.51, 11.46, 11.91], [3.7, 6.03, 7.03], [6.77, 9.59, 4.74]], "Sb": [[0.17, 11.88, 11.62], [0.1, 11.55, 1.0], [7.73, 7.46, 6.08], [11.91, 5.61, 12.27], [6.51, 1.23, 1.87], [0.64, 7.83, 0.86], [8.5, 8.27, 10.21], [12.13, 1.12, 4.88], [5.58, 1.38, 8.18], [9.51, 13.72, 7.75], [11.8, 8.1, 6.45], [9.98, 7.35, 4.3], [10.25, 3.09, 0.93], [11.65, 14.05, 13.78], [8.16, 4.91, 12.59], [2.63, 9.34, 9.25], [9.22, 11.03, 10.73], [8.63, 6.35, 0.84], [7.63, 10.58, 13.11], [3.36, 13.26, 1.15], [6.01, 7.58, 1.44], [0.1, 1.88, 11.54]], "Se": [[4.36, 9.53, 5.06], [7.56, 1.58, 6.31], [11.71, 12.16, 8.53], [14.2, 9.41, 9.49], [12.04, 5.36, 6.96], [13.72, 7.39, 4.84], [4.45, 13.28, 5.93], [0.92, 14.07, 13.01], [13.05, 3.17, 13.51], [7.32, 9.77, 2.41], [1.09, 11.77, 7.18], [9.28, 13.2, 0.47], [6.5, 2.84, 10.15], [12.16, 10.75, 5.2], [12.07, 0.69, 11.0], [13.33, 5.88, 1.73], [12.09, 3.55, 3.81], [2.8, 4.06, 10.56], [12.01, 11.64, 12.94], [8.96, 0.46, 10.13], [3.58, 3.67, 6.62], [1.32, 2.44, 2.07], [11.03, 7.43, 10.19], [8.62, 4.89, 8.12], [3.04, 11.82, 10.1], [13.11, 9.47, 2.14], [2.38, 6.44, 3.38], [5.75, 12.96, 2.14], [7.38, 11.63, 8.89], [5.88, 13.43, 12.11], [2.0, 11.71, 2.82], [0.03, 3.04, 8.19], [3.49, 11.0, 13.97], [6.13, 6.24, 3.71], [1.44, 1.05, 5.38], [2.77, 0.67, 9.1], [5.63, 5.61, 12.41], [8.02, 11.59, 5.16], [12.73, 13.31, 2.24], [4.77, 2.07, 0.12], [5.74, 9.45, 11.62], [13.96, 5.64, 10.64], [9.02, 9.04, 7.69], [8.4, 2.45, 13.45], [8.41, 3.93, 2.66], [13.26, 8.44, 13.04], [9.81, 0.24, 4.11], [4.88, 2.35, 3.78], [1.6, 6.7, 7.79], [11.1, 3.71, 10.6], [2.74, 8.08, 11.55], [11.15, 1.81, 7.31], [9.14, 8.44, 13.25], [2.18, 5.39, 13.82], [5.33, 6.52, 8.72]]}}, "density": {"method": "The volume that VASP's r²SCAN+rVV10 gave after the learned potential's quench.", "known_error": "It was about 4% under the measured density in 32 chalcogenide glasses and films.", "g_per_cm3": 5.0}, "thermal_conductivity": {"method": "Calculated by the harmonic theory of Allen and Feldman, in r²SCAN+rVV10 without spin, by our plane-wave PAW DFT code. That relaxed the cell's atoms again at its volume, to 0.003 eV/Å, and found its force constants by perturbation theory, at 300 eV and Γ. They were interpolated to 4×4×4 wavevectors, with the long-ranged forces of the Born charges. A mode's diffusivity sums its couplings to the others by the heat flux, and we gave that sum's delta function a Gaussian's standard deviation of 0.37 meV, which is four spacings of the lower half of the modes. The modes have Bose–Einstein statistics, and the structure is frozen at every temperature. Anharmonicity, the long free paths of sound waves, any electrons' heat and a film's interfaces are left out.", "known_error": "It usually reads low, and it failed its check on changes. For about 35 chalcogenide glasses and films at room temperature, it gave a median of about 0.75 of the measured value, and 0.6 to 1.15 for eight in ten. Most bulk selenides read about 0.7, as did Ge₂Sb₂Te₅, the best-measured film, while one laboratory's films and two Te-rich glasses mostly read high. It followed the changes among bulk Ge–Ga–Se glasses, but among like tellurides it did worse than assuming none. Other temperatures are unchecked, and many such glasses soften or crystallise below 600 K.", "at_300_k_w_per_m_k": 0.172, "along_x_y_and_z_at_300_k_w_per_m_k": [0.172, 0.175, 0.169], "by_temperature_w_per_m_k": {"100 K": 0.155, "150 K": 0.165, "200 K": 0.169, "250 K": 0.171, "300 K": 0.172, "400 K": 0.173, "500 K": 0.173, "600 K": 0.174}}, "dielectric_response": {"method": "Perturbation theory in r²SCAN+rVV10 by our DFT code, on one shifted k-point, with the ions' part from the harmonic modes at Γ. One soft mode can dominate that part in a cell.", "known_error": "These weren't checked against measurements, and defect levels in a quenched cell's gap can inflate them. In 99 chalcogenide cells the electronic constant was a median 6% above that of a method in VASP, and the static one 9%. In this cell, the program warned that the k-points may be too few for this response.", "electronic_dielectric_constant": 11.1, "static_dielectric_constant": 23.3, "mean_born_charges_e": {"Ge": 2.26, "Sb": 2.69, "Se": -1.98}}, "run_times": ["r²SCAN+rVV10 relaxation, perturbation theory with a field and Allen–Feldman sums in our DFT code (99 atoms): 989 s on 16 vCPUs (AMD EPYC)."]}